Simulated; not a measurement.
{"formula": "Cu2MnSnSe3S", "space_group": "Cm", "property": "electric field gradients and quadrupole couplings", "method": {"name": "r²SCAN", "program": "dft", "known_error": "In our tests on 74 crystals, none a known magnet or with a U, 83 quadrupole couplings lay typically 10% from the measured ones, but small ones can be far off, and in four salts with nearly degenerate d orbitals Fe's Mössbauer splittings were mostly 1.6 to 3 times too large."}, "notes": ["The gradients are for atoms at rest. Vzz is the tensor's principal value of largest size. A coupling is the size of eQVzz/h, for the isotope's tabulated quadrupole moment Q (Stone, IAEA, INDC(NDS)-0833, 2021). A site's number counts its element's sites in the structure's order.", "Spin–orbit coupling is left out, which can move the gradients at and beside Sn. In our tests it moved some heavy elements' by next to nothing, and Bi's in Bi₂Se₃ by over half.", "The gradients are those of the magnetic state, whose order, uneven filling of the orbitals or slight distortion can give a site a gradient or an asymmetry that the structure's symmetry forbids. Where it makes a site's atoms differ, the largest is given. An NQR line leaves out the hyperfine field of that order, which would split it.", "The remaining notes are on the crystal's structure and ground state.", "r²SCAN can choose the wrong magnetic order, or give one to a crystal that really has none."], "caution": "The crystal's structure or ground state is in some doubt; see the notes after the results.", "values": {"sites": {"Cu": {"Vzz_1e21_V_per_m2": -1.46, "asymmetry": 0.43, "Vzz_axis": "at 19° to its shortest bond (to S)", "isotope": "63Cu", "quadrupole_coupling_size_MHz": 7.77, "highest_NQR_line_MHz": 4.0}, "Mn": {"Vzz_1e21_V_per_m2": -1.52, "asymmetry": 0.25, "isotope": "55Mn", "quadrupole_coupling_size_MHz": 12.1, "highest_NQR_line_MHz": 3.6}, "Sn": {"Vzz_1e21_V_per_m2": 1.83, "asymmetry": 0.18}, "Se1": {"Vzz_1e21_V_per_m2": 26.3, "asymmetry": 0.1}, "Se2": {"Vzz_1e21_V_per_m2": 27.1, "asymmetry": 0.07}, "S": {"Vzz_1e21_V_per_m2": 10.5, "asymmetry": 0.06, "isotope": "33S", "quadrupole_coupling_size_MHz": 17.6, "highest_NQR_line_MHz": 8.81}}}, "structure": {"cell": {"a": 8.043, "b": 8.057, "c": 6.906, "beta": 125.44}, "sites": [["Cu", "4b", 0, 0.2359, 0], ["Mn", "2a", 0.4776, 0, 0.4737], ["Sn", "2a", 0.9967, 0, 0.4867], ["Se", "2a", 0.604, 0, 0.211], ["Se", "4b", 0.1295, 0.2557, 0.7594], ["S", "2a", 0.1092, 0, 0.2205]], "relaxed_in": "r²SCAN", "starting_structure": "a calculated one from the Open Quantum Materials Database"}, "ground_state": {"method": "r²SCAN", "program": "dft", "energy_above_hull_meV_per_atom": 30, "magnetic_order": "antiferromagnetic"}, "notes_on_the_results": {"notes": ["By Löwdin's projections, Cu's d orbitals hold 9.81 electrons, and dxy + dx²−y² − (dxz + dyz)/2 − dz² is +0.01, with z along the axis of Vzz. These counts move charge from anions to cations, so they compare only between sites with like neighbours, and to about 0.03 electron. A positive imbalance makes Vzz more positive, but uneven p orbitals, which aren't counted, often outweigh it.", "The remaining notes are on the crystal's structure and ground state.", "Calculated moments can open a gap as narrow as this crystal's in one that is really a metal, as r²SCAN's do in TaSe₂, though a real gap may also be wider."]}, "run_times": {"this_property": ["r²SCAN single point with electric field gradients (16 atoms, 252 k-points, spin-polarised): 3.8 min on 16 vCPUs (AMD EPYC).", "r²SCAN single point (16 atoms, 252 k-points, spin-polarised): 4.6 min on 16 vCPUs (AMD EPYC).", "Together these used 2.2 vCPU-hours."]}}